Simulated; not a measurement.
{"film": "amorphous InGaZnO₄ of low density (5.24 g/cm³)", "defect": "one added H", "method": "Plane-wave PAW DFT in VASP 6.6.1, with the potentials In_d, Ga_d_GW, Zn, O and H, at 450 eV, in a periodic amorphous cell of about 72 metal atoms, made self-consistent at the one k-point (¼, ¼, ¼). Each run begins with a rough one in PBEsol, which in a charged cell gives a BRMIX warning, as it starts from neutral atoms. Every run is a single point at a structure that r²SCAN relaxed in our DFT code, in a cell that a learned potential had quenched. A defect's structure is a minimum from a search about one site. It needn't be the lowest there, nor its charge the stable one. The cell has one defect for about 100 O, and a uniform background cancels any charge. Its O are matched to the perfect film's by the least movement, which also names any vacant site, and a distance from the defect is from the nearest of that site and its H. r²SCAN and LAK are meta-GGAs, and HSE06 is a screened hybrid. A quadrupole coupling, as NMR sees it, is C_Q = eQV_zz/h, where V_zz is the largest principal value in size of the electric field gradient at the nucleus, with the atoms at rest and no spin. η is that tensor's asymmetry, from 0 to 1, and near 1 the sign of C_Q means little. Q is 2.85783 for ²H, −25.58 for ¹⁷O, 772 for ¹¹⁵In, 107 for ⁷¹Ga and 122 for ⁶⁷Zn, in mb (Pyykkö, Mol. Phys. 116, 1328, 2018), the last good to 8%. The cores are frozen, so their polarisation is left out. The atoms described are any H, any hydroxyl's O, the nearest metal to any H on metal and, where electrons are trapped, the nearby metal or pair of metals whose spheres gain most s electrons in r²SCAN. Beside an H, those must also match the metals that hold the electrons in our DFT code. If that leaves no O or no metal, the most changed one is added, which is that within 4 Å whose 1s level the defect moves most, up or down. In, Ga and Zn count as bonded to O within 2.65, 2.35 and 2.5 Å, and to H within 2.45, 2.2 and 2.25, and H to O within 1.3.", "film's_making": "The film is modelled by 8 cubic, periodic and stoichiometric cells of 168 atoms, with no surface and no hydrogen of their own. A learned potential cooled each from a melt, at 10 K/ps from 1,900 to 700 K, in a swollen box that it then released, which left it less dense, with wider voids. r²SCAN relaxed the cells to zero pressure, though a cube keeps a shear stress of about 1 GPa, and aged them: it put a vacancy (neutral, and +2) or a proton at each O, or a hydride beside each metal atom, relaxed, undid that and relaxed again, and kept any form that was over 0.04 eV lower with no O–O or metal–metal bond. A wider search can still find lower ones. A sputtered or ALD film isn't made so, and its structure may differ.", "known_errors": "Against PySCF's r²SCAN with all electrons in 11 small molecules, the gradients at In, Ga and Zn were on average 10 to 12% too small with the usual potentials, and 2 to 4% with semicore ones, which free the next s and p shells. With either they were about 4% too small at O, and 3% too large at H. In four cells of amorphous InGaZnO₄, semicore potentials raised In's by 10%, Ga's by 9% and Zn's by 4%. No value here is corrected for that. In five defects' cells with the usual potentials, a cutoff of 600 eV or four k-points moved an element's in r²SCAN by under 1% on average. No larger cell was tried, and no second code has repeated a film.", "lab_check": "Against seven measured couplings of Zn, Ga and O in crystalline oxides and hydroxides, r²SCAN's median miss was 20%, which misses our bar of 15%, LAK's 20% and HSE06's 18%. r²SCAN's were 20 to 26% too small at three Ga, 43% at the one Zn, and up to 17% too large at three O. With semicore potentials, which we tried afterwards, its median miss was 18%. We found none at In or H, or in a film.", "series": "Quadrupole couplings: added H atoms in amorphous InGaZnO₄ of low density (5.24 g/cm³)", "cell": {"name": "cell 8, site 141", "atoms_with_no_defect": "In24 Ga24 Zn24 O96", "side_Å": 13.34, "film's_density_g/cm³": 5.24}, "charge": "+1", "hydrogen_is": "a hydroxyl", "atoms_within_4_Å_of_the_defect_or_described_below,_by_their_numbers_in_this_cell,_xyz_in_Å": "H 168: 0.00 0.00 0.00; O 81: 0.95 0.19 0.15; O 150: -1.75 -0.26 -0.13; Zn 60: -1.50 1.63 0.79; Zn 63: -1.14 -1.14 -1.80; O 126: -0.81 0.73 2.39; In 7: -1.40 -1.32 1.86; In 3: 1.35 0.29 2.33; In 22: 2.23 -0.76 -1.37; In 11: 1.67 2.21 -0.38; O 86: 0.64 -1.70 2.28; O 95: 0.64 -1.59 -2.44; O 113: -0.25 3.01 0.20; O 127: 1.55 1.30 -2.30; O 99: 1.93 2.41 1.69; O 141: -1.26 0.18 -3.33; O 124: 2.80 -2.23 0.15; O 74: 3.49 0.93 -0.65; Zn 59: 1.42 -3.13 1.36; Ga 33: 0.26 1.17 -3.59; O 142: -1.62 -3.29 1.37; In 5: -3.95 -0.09 0.18; O 118: -3.38 1.83 1.02", "about_this_form": ["A wider search in r²SCAN has since found a lower form at this site and charge."], "nuclei": [{"nucleus": "²H of atom 168", "is": "a hydroxyl's H", "neighbours_(and_how_many_O_each_metal_has)": "nearest O at 0.982 and 1.77 Å; its O has In at 2.20 Å (6 O), In at 2.22 Å (6 O), In at 2.22 Å (6 O)", "C_Q_MHz": {"r²SCAN": 0.233, "LAK": 0.232, "HSE06": 0.234}, "η": {"r²SCAN": 0.05, "LAK": 0.05, "HSE06": 0.04}}, {"nucleus": "¹⁷O of atom 81", "is": "a hydroxyl's O", "neighbours_(and_how_many_O_each_metal_has)": "In at 2.20 Å (6 O), In at 2.22 Å (6 O), In at 2.22 Å (6 O); H at 0.982 Å", "from_the_defect_Å": 0.98, "in_the_perfect_film": "In at 2.12 Å (6 O), In at 2.14 Å (5 O), In at 2.15 Å (6 O)", "moved_from_there_Å": 0.19, "in_the_perfect_film_in_r²SCAN": {"C_Q_MHz": 2.26, "η": 0.97}, "C_Q_MHz": {"r²SCAN": -5.74, "LAK": -6.04, "HSE06": -5.72}, "η": {"r²SCAN": 0.41, "LAK": 0.36, "HSE06": 0.43}}, {"nucleus": "⁶⁷Zn of atom 59", "is": "the most changed metal within 4 Å", "neighbours": "O at 1.86, 1.87 and 2.04 Å; nearest metal Zn at 3.18 Å", "from_the_defect_Å": 3.69, "in_the_perfect_film": "O at 1.89, 1.91, 2.00 and 2.31 Å; nearest metal In at 3.05 Å", "moved_from_there_Å": 0.52, "in_the_perfect_film_in_r²SCAN": {"C_Q_MHz": 35.2, "η": 0.91}, "C_Q_MHz": {"r²SCAN": 48.3, "LAK": 49.2, "HSE06": 49.0}, "η": {"r²SCAN": 0.65, "LAK": 0.62, "HSE06": 0.7}}], "other_atoms_within_4_Å": {"columns": "the atom (and its neighbours), its distance from the defect in Å, C_Q in MHz in the perfect film in r²SCAN, the same here in r²SCAN, LAK and HSE06, and η here in r²SCAN", "rows": ["O 150 (In2Zn2) 1.77 -1.11 1.50 -1.36 1.58 0.96", "Zn 60 (4 O) 2.35 -13.1 21.3 21.7 21.7 0.50", "Zn 63 (4 O) 2.41 -22.3 18.9 19.2 19.0 0.76", "O 126 (In2Zn2) 2.63 -1.53 -1.29 -1.19 -1.26 0.17", "In 7 (5 O) 2.68 337 405 400 426 0.10", "In 3 (6 O) 2.71 138 -109 -108 -116 0.77", "In 22 (6 O, was 5 O) 2.72 155 192 189 202 0.37", "In 11 (6 O) 2.80 -149 -216 -214 -228 0.23", "O 86 (In2Zn) 2.91 2.58 4.20 3.79 4.39 0.39", "O 95 (In2Zn) 2.98 5.00 5.16 4.77 5.36 0.40", "O 113 (In2Zn2) 3.03 1.59 1.65 1.69 1.62 0.17", "O 127 (In3Ga) 3.06 -2.22 -2.35 -2.20 -2.49 0.79", "O 99 (In4) 3.52 -1.13 1.61 -1.61 1.69 0.99", "O 141 (Ga2Zn) 3.57 4.89 4.62 4.26 4.83 0.60", "O 124 (In2GaZn, was In2Zn) 3.58 6.03 2.90 2.81 -2.98 0.95", "O 74 (In4) 3.67 1.78 -1.07 -0.94 -1.20 0.88", "Ga 33 (4 O) 3.78 18.3 13.4 13.3 13.8 0.07", "O 142 (InZn2, was InZn3) 3.91 1.69 4.18 3.86 4.36 0.19", "In 5 (5 O) 3.96 253 271 265 285 0.61", "O 118 (InZn3) 3.98 1.35 1.72 1.56 1.78 0.14"]}, "run_times": ["r²SCAN ground state, with core levels and field gradients, in VASP, 2 runs (168 to 169 atoms): 448 to 573 s each on 16 vCPUs (AMD EPYC).", "LAK ground state, with core levels and field gradients, in VASP (169 atoms): 899 s on 16 vCPUs (Intel Xeon).", "HSE06 ground state, with core levels and field gradients, in VASP (169 atoms): 3,158 s on 16 vCPUs (Intel Xeon)."]}